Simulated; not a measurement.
{"material": "amorphous Ta₀.₉Al₀.₁O₂.₄ on Si", "family": "amorphous insulators on silicon, germanium and other cubic channels", "design": {"channel": "Si", "host": "Ta", "guest": "Al", "share": 0.1, "nitrogen": 0}, "what": "one periodic stack of amorphous Ta₀.₉Al₀.₁O₂.₄ and Si(001), with two interfaces", "formula": "Al3Ta29O93Si88", "method": "A stack is periodic, with two abrupt interfaces on Si(001), and has no native oxide, interlayer, hydrogen or fixed charge. The insulator has just enough extra anions to take the electrons of the faces' cut bonds. The insulator was melted and quenched between the faces by the learned potential PET-MAD, with every mass set to 25 u, under restraints that keep the channel whole, its back bonds free of anions, the anions apart and the film unpolarised. Then r²SCAN relaxed it for up to about eight steps at one k-point, with the channel's inner planes held, and lined up the two sides by the potentials at their atoms. The insulator's edges are medians over 6 cells of the glass alone, which PET-MAD quenched and r²SCAN relaxed. They are from PBE0 with 1/ε∞ of exact exchange, in one snapshot of PET-MAD's zero-point and 300 K vibrations. The channel's edges are HSE06's at r²SCAN's lattice, with the valence edge raised as spin–orbit coupling raises r²SCAN's. The code is our DFT code, but for the channel's lattice and spin–orbit shift and the glass's ε∞, which are VASP's.", "check_against_measurements": {"summary": "This method failed its check, against internal photoemission from one group on 12 channels and photoemission from seven groups on silicon. Between channels, a change in the insulator's conduction edge over the channel's valence edge was 0.68 eV off (root mean square), where 0.5 was allowed and predicting no change gives 0.70. A change of insulator was 0.69 eV off for electrons, against 0.64, and 0.87 for holes, against 0.92. Without silica, both were about twice as far off as predicting no change. Against internal photoemission, the conduction edges of insulators other than silica lay 0.5 eV too low on silicon, on average, and 0.5 eV too high on germanium. Barriers for holes were 0.7 eV too high on average, and Al₂O₃'s and HfO₂'s on silicon 0.9 to 2.3 eV too high. Nine of the alloy channels weren't compared, SiGe among them. The channel's gap, which the barrier for electrons subtracts, is unchecked, as are the density, the permittivity and the bonds.", "properties": {}}, "caveats": ["The potential feels no long-range field, and it sets where the ions near the interface end up, and so the interface's dipole. Melting eight pairs again in r²SCAN moved their mean barriers by up to 0.7 eV, and the standard errors leave that out.", "A stack has a gap if r²SCAN gives it over 0.3 eV at its one k-point. The others are averaged in, and the mean is unsound if they are the majority.", "By our own rule, a cell is partly crystallised if its cations' strongest Bragg peak is over half a perfect crystal's. Glassy ones have 0.15 to 0.4 of it, and some lie between.", "The hybrid's gaps of these glasses can miss those of real films by about 2 eV either way. Silica's is 9.9 eV against a measured 8.9 (Afanas'ev and Stesmans, 2000)."], "against_photoemission": "This very pair wasn't compared. In the check's Ta₂O₅ on Si, the barrier for holes is 0.53 eV above one group's measured value. This design may miss by another amount.", "this_stack": {"electron_barrier_ev": 0.555, "hole_barrier_ev": 4.075, "r2scan_gap_at_one_k_point_ev": 0.768}, "mean_of_all_stacks": {"electron_barrier_ev": 0.734, "hole_barrier_ev": 3.897, "percent_with_a_gap": 90.0}, "partly_crystallised": false, "strongest_bragg_peak_of_the_cations": 0.225, "mean_atom_of_the_channel_faces": {"bonds_to_insulator_anions": 2.062, "bonds_to_insulator_cations": 0.0, "bonds_along_the_face": 0.0, "share_with_under_four_bonds": 0.0}, "largest_force_left_ev_angstrom": 0.092, "quench_ps": 13.8, "structure_from_learned_potential": {"lattice_angstrom": [[10.88, 0.0, 0.0], [0.0, 10.88, 0.0], [0.0, 0.0, 32.023]], "sites_fractional": [["Si", 0.0261, 0.0159, 0.43], ["Si", 0.2385, 0.217, 0.4284], ["Si", 0.9696, 0.4804, 0.425], ["Si", 0.2759, 0.7799, 0.4226], ["Si", 0.4736, 0.9896, 0.4244], ["Si", 0.7644, 0.277, 0.4229], ["Si", 0.5316, 0.5103, 0.4246], ["Si", 0.7222, 0.7273, 0.4243], ["Si", 0.127, 0.3709, 0.3886], ["Si", 0.369, 0.1222, 0.3792], ["Si", 0.1262, 0.8795, 0.3824], ["Si", 0.3792, 0.6219, 0.3858], ["Si", 0.6308, 0.3788, 0.3774], ["Si", 0.8777, 0.1231, 0.3871], ["Si", 0.6199, 0.8767, 0.3842], ["Si", 0.8704, 0.6253, 0.3819], ["Si", 0.0016, 0.2495, 0.3423], ["Si", 0.247, 0.9988, 0.3377], ["Si", 0.0, 0.7509, 0.341], ["Si", 0.2494, 0.4978, 0.3432], ["Si", 0.4989, 0.2499, 0.3394], ["Si", 0.7513, 0.0003, 0.3425], ["Si", 0.4987, 0.7486, 0.3406], ["Si", 0.753, 0.5038, 0.337], ["Si", 0.125, 0.125, 0.2973], ["Si", 0.375, 0.375, 0.2973], ["Si", 0.125, 0.625, 0.2973], ["Si", 0.375, 0.875, 0.2973], ["Si", 0.625, 0.125, 0.2973], ["Si", 0.875, 0.375, 0.2973], ["Si", 0.625, 0.625, 0.2973], ["Si", 0.875, 0.875, 0.2973], ["Si", 0.0, 0.0, 0.2548], ["Si", 0.25, 0.25, 0.2548], ["Si", 0.0, 0.5, 0.2548], ["Si", 0.25, 0.75, 0.2548], ["Si", 0.5, 0.0, 0.2548], ["Si", 0.75, 0.25, 0.2548], ["Si", 0.5, 0.5, 0.2548], ["Si", 0.75, 0.75, 0.2548], ["Si", 0.125, 0.375, 0.2123], ["Si", 0.375, 0.125, 0.2123], ["Si", 0.125, 0.875, 0.2123], ["Si", 0.375, 0.625, 0.2123], ["Si", 0.625, 0.375, 0.2123], ["Si", 0.875, 0.125, 0.2123], ["Si", 0.625, 0.875, 0.2123], ["Si", 0.875, 0.625, 0.2123], ["Si", 0.0, 0.25, 0.1699], ["Si", 0.25, 0.0, 0.1699], ["Si", 0.0, 0.75, 0.1699], ["Si", 0.25, 0.5, 0.1699], ["Si", 0.5, 0.25, 0.1699], ["Si", 0.75, 0.0, 0.1699], ["Si", 0.5, 0.75, 0.1699], ["Si", 0.75, 0.5, 0.1699], ["Si", 0.125, 0.125, 0.1274], ["Si", 0.375, 0.375, 0.1274], ["Si", 0.125, 0.625, 0.1274], ["Si", 0.375, 0.875, 0.1274], ["Si", 0.625, 0.125, 0.1274], ["Si", 0.875, 0.375, 0.1274], ["Si", 0.625, 0.625, 0.1274], ["Si", 0.875, 0.875, 0.1274], ["Si", 0.0026, 0.9976, 0.0867], ["Si", 0.2548, 0.2467, 0.0834], ["Si", 0.993, 0.5071, 0.085], ["Si", 0.249, 0.7529, 0.0842], ["Si", 0.4972, 0.0043, 0.0835], ["Si", 0.7409, 0.2588, 0.0885], ["Si", 0.499, 0.503, 0.0823], ["Si", 0.7504, 0.7486, 0.083], ["Si", 0.1242, 0.379, 0.0473], ["Si", 0.3797, 0.1283, 0.0354], ["Si", 0.136, 0.8904, 0.0433], ["Si", 0.376, 0.6312, 0.0392], ["Si", 0.63, 0.3782, 0.0406], ["Si", 0.8695, 0.1312, 0.0529], ["Si", 0.6271, 0.8802, 0.0427], ["Si", 0.8748, 0.6309, 0.0365], ["Si", 0.981, 0.262, 0.0111], ["Si", 0.3135, 0.0071, 0.9768], ["Si", 0.0302, 0.7498, 0.0015], ["Si", 0.2174, 0.5232, 0.0039], ["Si", 0.5428, 0.2333, 0.994], ["Si", 0.7455, 0.0272, 0.0062], ["Si", 0.4882, 0.7789, 0.9986], ["Si", 0.7811, 0.4666, 0.9969], ["O", 0.2863, 0.5898, 0.888], ["O", 0.8897, 0.3636, 0.9894], ["O", 0.0146, 0.7263, 0.5227], ["O", 0.2038, 0.7326, 0.4636], ["O", 0.92, 0.1628, 0.7359], ["O", 0.3847, 0.5195, 0.7272], ["Ta", 0.8072, 0.8586, 0.8148], ["Ta", 0.5086, 0.9218, 0.618], ["O", 0.8608, 0.9485, 0.5533], ["O", 0.3525, 0.8807, 0.8552], ["O", 0.5538, 0.5584, 0.8965], ["O", 0.6788, 0.2401, 0.4627], ["O", 0.2762, 0.8782, 0.7692], ["O", 0.8689, 0.8603, 0.8686], ["Ta", 0.0745, 0.5588, 0.8039], ["O", 0.0416, 0.5803, 0.9134], ["Ta", 0.9998, 0.502, 0.7098], ["Ta", 0.6843, 0.5724, 0.5694], ["O", 0.9722, 0.5956, 0.5959], ["O", 0.5306, 0.2886, 0.945], ["O", 0.9739, 0.9459, 0.4724], ["O", 0.518, 0.8187, 0.7959], ["O", 0.3069, 0.1646, 0.8538], ["Ta", 0.6471, 0.7075, 0.9077], ["O", 0.0312, 0.1614, 0.9769], ["O", 0.337, 0.1314, 0.7314], ["O", 0.8293, 0.5268, 0.6969], ["Ta", 0.4191, 0.2058, 0.8974], ["Al", 0.9352, 0.2194, 0.8827], ["O", 0.1476, 0.0276, 0.8125], ["O", 0.1826, 0.9794, 0.9542], ["O", 0.4278, 0.0, 0.6609], ["O", 0.2922, 0.6213, 0.5374], ["Ta", 0.4806, 0.4301, 0.7631], ["O", 0.5759, 0.5094, 0.6839], ["O", 0.0141, 0.3491, 0.6859], ["Ta", 0.6076, 0.2172, 0.5935], ["O", 0.5319, 0.3391, 0.8684], ["O", 0.6865, 0.9195, 0.6285], ["Ta", 0.9694, 0.7305, 0.8954], ["O", 0.9414, 0.638, 0.8402], ["O", 0.1313, 0.1176, 0.4436], ["O", 0.5112, 0.0725, 0.4649], ["O", 0.8101, 0.6973, 0.9231], ["O", 0.0444, 0.3208, 0.9035], ["O", 0.4309, 0.04, 0.7982], ["O", 0.5343, 0.2181, 0.6481], ["O", 0.0929, 0.4735, 0.5341], ["Ta", 0.1539, 0.4504, 0.9053], ["O", 0.7765, 0.2981, 0.6695], ["O", 0.1379, 0.2241, 0.7755], ["O", 0.7379, 0.6044, 0.6232], ["O", 0.6817, 0.9723, 0.8188], ["O", 0.4969, 0.7411, 0.6382], ["O", 0.5348, 0.261, 0.5383], ["Al", 0.0444, 0.7086, 0.6275], ["O", 0.9246, 0.207, 0.8279], ["O", 0.3683, 0.1026, 0.9406], ["O", 0.5347, 0.0958, 0.8748], ["O", 0.9474, 0.8415, 0.6262], ["O", 0.5214, 0.6103, 0.5655], ["O", 0.721, 0.4767, 0.9497], ["Ta", 0.4126, 0.4972, 0.8682], ["O", 0.6988, 0.6959, 0.8454], ["O", 0.377, 0.8817, 0.4387], ["O", 0.2609, 0.4807, 0.4575], ["Ta", 0.4829, 0.1424, 0.7008], ["O", 0.0043, 0.8125, 0.9533], ["O", 0.7941, 0.7259, 0.7758], ["O", 0.1315, 0.5103, 0.7507], ["O", 0.0546, 0.625, 0.6754], ["O", 0.6435, 0.1225, 0.9868], ["O", 0.643, 0.4968, 0.7764], ["O", 0.8033, 0.4639, 0.5402], ["O", 0.1267, 0.6385, 0.9933], ["O", 0.5326, 0.2898, 0.7305], ["O", 0.3957, 0.8815, 0.9777], ["O", 0.5242, 0.0617, 0.5843], ["O", 0.5697, 0.7163, 0.9613], ["Ta", 0.4426, 0.6215, 0.6785], ["O", 0.3182, 0.3612, 0.8931], ["Ta", 0.1829, 0.578, 0.4915], ["O", 0.9191, 0.0882, 0.6506], ["O", 0.9279, 0.9541, 0.7886], ["Ta", 0.7709, 0.5733, 0.8072], ["Ta", 0.8886, 0.837, 0.5098], ["O", 0.5825, 0.8574, 0.8911], ["Ta", 0.52, 0.9493, 0.8436], ["O", 0.9846, 0.0717, 0.8982], ["Al", 0.9117, 0.2175, 0.6838], ["Ta", 0.9965, 0.1216, 0.7852], ["Ta", 0.0109, 0.0086, 0.9497], ["Ta", 0.2935, 0.1645, 0.7936], ["O", 0.5074, 0.4169, 0.4639], ["O", 0.4279, 0.5329, 0.8126], ["O", 0.9156, 0.5079, 0.7751], ["O", 0.0064, 0.5554, 0.4675], ["Ta", 0.7196, 0.456, 0.6582], ["O", 0.3433, 0.5631, 0.6363], ["O", 0.8675, 0.3767, 0.4389], ["O", 0.7796, 0.7934, 0.4659], ["O", 0.1617, 0.7052, 0.8066], ["O", 0.1032, 0.8268, 0.8743], ["O", 0.7868, 0.2527, 0.9025], ["O", 0.7844, 0.698, 0.5423], ["Ta", 0.5093, 0.2468, 0.4812], ["Ta", 0.949, 0.561, 0.5411], ["O", 0.2258, 0.4486, 0.96], ["O", 0.6278, 0.6187, 0.4406], ["Ta", 0.846, 0.9754, 0.6141], ["O", 0.3767, 0.3141, 0.7914], ["O", 0.335, 0.2411, 0.467], ["Ta", 0.2058, 0.8663, 0.8269], ["O", 0.7565, 0.4616, 0.8564], ["O", 0.8444, 0.9868, 0.9702], ["O", 0.5612, 0.0117, 0.7273], ["O", 0.4299, 0.7618, 0.7145], ["O", 0.1943, 0.734, 0.6081], ["Ta", 0.4394, 0.8924, 0.7528], ["O", 0.1405, 0.4512, 0.8411], ["Ta", 0.3473, 0.6847, 0.5875], ["O", 0.6527, 0.3994, 0.6012], ["O", 0.4038, 0.8478, 0.5767], ["O", 0.7546, 0.1416, 0.5927], ["Ta", 0.6793, 0.381, 0.9012]]}, "structure_after_r2scan": {"lattice_angstrom": [[10.88, 0.0, 0.0], [0.0, 10.88, 0.0], [0.0, 0.0, 32.023]], "sites_fractional": [["Si", 0.0315, 0.0172, 0.4273], ["Si", 0.2421, 0.2159, 0.4267], ["Si", 0.9732, 0.4774, 0.4228], ["Si", 0.2816, 0.7785, 0.4217], ["Si", 0.4767, 0.9884, 0.4231], ["Si", 0.7684, 0.2769, 0.4215], ["Si", 0.5354, 0.5093, 0.4228], ["Si", 0.724, 0.7253, 0.4227], ["Si", 0.1309, 0.3695, 0.3876], ["Si", 0.3722, 0.1212, 0.3784], ["Si", 0.1299, 0.877, 0.382], ["Si", 0.3824, 0.6207, 0.385], ["Si", 0.634, 0.3777, 0.3765], ["Si", 0.88, 0.1225, 0.3864], ["Si", 0.623, 0.8765, 0.3837], ["Si", 0.8738, 0.625, 0.3815], ["Si", 0.0028, 0.25, 0.3418], ["Si", 0.248, 0.9986, 0.3372], ["Si", 0.0014, 0.7516, 0.3403], ["Si", 0.2506, 0.4984, 0.3424], ["Si", 0.5002, 0.2503, 0.3388], ["Si", 0.7526, 0.0007, 0.3418], ["Si", 0.5, 0.7492, 0.3402], ["Si", 0.7545, 0.5049, 0.3365], ["Si", 0.125, 0.125, 0.2973], ["Si", 0.375, 0.375, 0.2973], ["Si", 0.125, 0.625, 0.2973], ["Si", 0.375, 0.875, 0.2973], ["Si", 0.625, 0.125, 0.2973], ["Si", 0.875, 0.375, 0.2973], ["Si", 0.625, 0.625, 0.2973], ["Si", 0.875, 0.875, 0.2973], ["Si", 0.0, 0.0, 0.2548], ["Si", 0.25, 0.25, 0.2548], ["Si", 0.0, 0.5, 0.2548], ["Si", 0.25, 0.75, 0.2548], ["Si", 0.5, 0.0, 0.2548], ["Si", 0.75, 0.25, 0.2548], ["Si", 0.5, 0.5, 0.2548], ["Si", 0.75, 0.75, 0.2548], ["Si", 0.125, 0.375, 0.2123], ["Si", 0.375, 0.125, 0.2123], ["Si", 0.125, 0.875, 0.2123], ["Si", 0.375, 0.625, 0.2123], ["Si", 0.625, 0.375, 0.2123], ["Si", 0.875, 0.125, 0.2123], ["Si", 0.625, 0.875, 0.2123], ["Si", 0.875, 0.625, 0.2123], ["Si", 0.0, 0.25, 0.1699], ["Si", 0.25, 0.0, 0.1699], ["Si", 0.0, 0.75, 0.1699], ["Si", 0.25, 0.5, 0.1699], ["Si", 0.5, 0.25, 0.1699], ["Si", 0.75, 0.0, 0.1699], ["Si", 0.5, 0.75, 0.1699], ["Si", 0.75, 0.5, 0.1699], ["Si", 0.125, 0.125, 0.1274], ["Si", 0.375, 0.375, 0.1274], ["Si", 0.125, 0.625, 0.1274], ["Si", 0.375, 0.875, 0.1274], ["Si", 0.625, 0.125, 0.1274], ["Si", 0.875, 0.375, 0.1274], ["Si", 0.625, 0.625, 0.1274], ["Si", 0.875, 0.875, 0.1274], ["Si", 0.0042, 0.995, 0.087], ["Si", 0.2554, 0.2457, 0.0833], ["Si", 0.9935, 0.5054, 0.0853], ["Si", 0.2479, 0.7513, 0.0841], ["Si", 0.4973, 0.0035, 0.0833], ["Si", 0.7413, 0.2579, 0.0888], ["Si", 0.4987, 0.5017, 0.0826], ["Si", 0.7502, 0.7475, 0.0835], ["Si", 0.1233, 0.3762, 0.0473], ["Si", 0.3789, 0.1266, 0.0348], ["Si", 0.1391, 0.8928, 0.042], ["Si", 0.3732, 0.6265, 0.039], ["Si", 0.6272, 0.3745, 0.0407], ["Si", 0.8701, 0.1291, 0.054], ["Si", 0.6262, 0.8767, 0.043], ["Si", 0.8722, 0.6271, 0.0369], ["Si", 0.9793, 0.2601, 0.0118], ["Si", 0.3086, 0.9984, 0.9792], ["Si", 0.0295, 0.7451, 0.0046], ["Si", 0.213, 0.5197, 0.0031], ["Si", 0.5417, 0.2262, 0.995], ["Si", 0.7451, 0.0248, 0.0082], ["Si", 0.486, 0.7739, 0.9998], ["Si", 0.7792, 0.4609, 0.9983], ["O", 0.279, 0.571, 0.8867], ["O", 0.8889, 0.3604, 0.9888], ["O", 0.0166, 0.7239, 0.5183], ["O", 0.2146, 0.7277, 0.4639], ["O", 0.9067, 0.143, 0.7359], ["O", 0.3795, 0.4969, 0.723], ["Ta", 0.8158, 0.8158, 0.8164], ["Ta", 0.5252, 0.9059, 0.6128], ["O", 0.8714, 0.9469, 0.5512], ["O", 0.3546, 0.8645, 0.8524], ["O", 0.5409, 0.5411, 0.8972], ["O", 0.6813, 0.2396, 0.461], ["O", 0.2726, 0.9195, 0.7733], ["O", 0.8658, 0.8518, 0.872], ["Ta", 0.0506, 0.5581, 0.8044], ["O", 0.0284, 0.5684, 0.9102], ["Ta", 0.0224, 0.4867, 0.6956], ["Ta", 0.7034, 0.5652, 0.569], ["O", 0.9828, 0.5935, 0.588], ["O", 0.527, 0.2767, 0.9446], ["O", 0.9793, 0.9456, 0.4699], ["O", 0.5017, 0.8068, 0.7903], ["O", 0.3084, 0.1391, 0.8499], ["Ta", 0.638, 0.6882, 0.9089], ["O", 0.0339, 0.1625, 0.977], ["O", 0.3527, 0.0837, 0.7255], ["O", 0.8553, 0.5154, 0.6943], ["Ta", 0.4148, 0.1848, 0.8954], ["Al", 0.9289, 0.203, 0.8816], ["O", 0.1282, 0.0092, 0.822], ["O", 0.1819, 0.9717, 0.9531], ["O", 0.4398, 0.9848, 0.654], ["O", 0.3145, 0.5997, 0.5334], ["Ta", 0.4595, 0.3972, 0.7608], ["O", 0.5862, 0.5154, 0.6848], ["O", 0.0262, 0.3227, 0.6799], ["Ta", 0.6163, 0.2059, 0.5902], ["O", 0.5244, 0.3202, 0.8688], ["O", 0.7016, 0.9025, 0.6248], ["Ta", 0.9619, 0.7287, 0.9008], ["O", 0.9373, 0.6602, 0.8385], ["O", 0.1349, 0.1179, 0.4428], ["O", 0.5152, 0.0724, 0.4634], ["O", 0.8018, 0.6828, 0.9245], ["O", 0.037, 0.3098, 0.8998], ["O", 0.4576, 0.0355, 0.7959], ["O", 0.5396, 0.2029, 0.6437], ["O", 0.1051, 0.4654, 0.5305], ["Ta", 0.1444, 0.4404, 0.904], ["O", 0.778, 0.2905, 0.6736], ["O", 0.1356, 0.1617, 0.7654], ["O", 0.7573, 0.5906, 0.6238], ["O", 0.6863, 0.9282, 0.818], ["O", 0.5051, 0.7328, 0.6395], ["O", 0.5417, 0.2588, 0.5375], ["Al", 0.062, 0.7028, 0.6182], ["O", 0.9222, 0.1835, 0.827], ["O", 0.3641, 0.0914, 0.9402], ["O", 0.5318, 0.0738, 0.8741], ["O", 0.9659, 0.8348, 0.6217], ["O", 0.5374, 0.592, 0.5671], ["O", 0.7129, 0.466, 0.9511], ["Ta", 0.4039, 0.474, 0.8677], ["O", 0.6922, 0.6762, 0.8464], ["O", 0.3797, 0.8818, 0.4384], ["O", 0.2686, 0.4761, 0.4516], ["Ta", 0.4957, 0.1189, 0.6962], ["O", 0.9978, 0.806, 0.9558], ["O", 0.7842, 0.6887, 0.7756], ["O", 0.093, 0.5143, 0.748], ["O", 0.0862, 0.6087, 0.6628], ["O", 0.6449, 0.1184, 0.9869], ["O", 0.6228, 0.4599, 0.7771], ["O", 0.8135, 0.4562, 0.5376], ["O", 0.1254, 0.6365, 0.9913], ["O", 0.5292, 0.2684, 0.7261], ["O", 0.3949, 0.8751, 0.9778], ["O", 0.542, 0.0469, 0.5795], ["O", 0.565, 0.7064, 0.9624], ["Ta", 0.4415, 0.6151, 0.6783], ["O", 0.305, 0.3394, 0.8907], ["Ta", 0.1977, 0.5694, 0.4881], ["O", 0.9223, 0.0761, 0.6504], ["O", 0.9264, 0.9203, 0.7871], ["Ta", 0.7459, 0.541, 0.8079], ["Ta", 0.8947, 0.8378, 0.5063], ["O", 0.5752, 0.8363, 0.8905], ["Ta", 0.5236, 0.9278, 0.841], ["O", 0.9797, 0.0603, 0.9004], ["Al", 0.9122, 0.2026, 0.6845], ["Ta", 0.9847, 0.0907, 0.7842], ["Ta", 0.0114, 0.007, 0.9526], ["Ta", 0.2868, 0.111, 0.7914], ["O", 0.5101, 0.4157, 0.4623], ["O", 0.408, 0.4958, 0.8109], ["O", 0.896, 0.4695, 0.7923], ["O", 0.0156, 0.5504, 0.466], ["Ta", 0.7235, 0.447, 0.6585], ["O", 0.3531, 0.5537, 0.634], ["O", 0.8702, 0.3771, 0.4386], ["O", 0.7812, 0.7906, 0.465], ["O", 0.1527, 0.7055, 0.802], ["O", 0.1087, 0.8092, 0.8796], ["O", 0.7826, 0.2384, 0.9034], ["O", 0.7873, 0.6947, 0.5416], ["Ta", 0.5129, 0.2458, 0.4798], ["Ta", 0.9598, 0.5526, 0.5333], ["O", 0.2139, 0.4429, 0.9586], ["O", 0.6303, 0.6176, 0.4398], ["Ta", 0.8583, 0.9659, 0.6116], ["O", 0.3518, 0.2744, 0.7812], ["O", 0.3378, 0.2407, 0.4658], ["Ta", 0.1967, 0.8508, 0.8311], ["O", 0.7405, 0.4465, 0.8601], ["O", 0.846, 0.9823, 0.9732], ["O", 0.5746, 0.9871, 0.7223], ["O", 0.399, 0.7561, 0.7128], ["O", 0.212, 0.7279, 0.5997], ["Ta", 0.433, 0.8934, 0.748], ["O", 0.1275, 0.4535, 0.839], ["Ta", 0.3657, 0.6675, 0.5833], ["O", 0.6677, 0.3879, 0.6034], ["O", 0.4291, 0.827, 0.5708], ["O", 0.7653, 0.1337, 0.5914], ["Ta", 0.6694, 0.3615, 0.9051]]}, "definitions": "The barrier for holes is the channel's valence edge less the insulator's, and that for electrons is the insulator's conduction edge less the channel's. By our own rule, the glass's valence edge passes over one filled level for every 20 anions, which in oxides usually puts it 0.2 to 0.7 eV under the highest, and with nitrogen can put it further. Its conduction edge passes over up to as many empty levels that are spread over fewer than ten atoms.", "run_times": ["r²SCAN and HSE06 on the channel's crystal in our DFT code (8 atoms): 26 s on 16 vCPUs (Intel Xeon).", "melt, quench and vibrations of the glass with PET-MAD, 6 runs (102 atoms): 797 to 1,451 s each on 4 vCPUs (AMD EPYC, Intel Xeon).", "r²SCAN relaxation of the glass in our DFT code, 6 runs (102 atoms): 92 to 294 s each on 16 vCPUs (AMD EPYC).", "levels of the glass in our DFT code, once with HSE06 and twice with dielectric-dependent PBE0, 6 runs (102 atoms): 207 to 438 s each on 16 vCPUs (AMD EPYC, Intel Xeon).", "melt and quench of the insulator on the channel with PET-MAD, 10 runs (213 atoms): 457 to 1,401 s each on 16 vCPUs (AMD EPYC, Intel Xeon).", "r²SCAN relaxation of the stack in our DFT code, 10 runs (213 atoms): 95 to 152 s each on 16 vCPUs (AMD EPYC, Intel Xeon)."]}